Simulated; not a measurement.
{"series": "Scattering at Mo(211), with roughness on the atoms' scale", "what_changes": "the roughness", "about": "These values are gathered from the members' own records, and the series may have further members that aren't given here. A pair of members is compared in the methods that have both. The methods disagree on it if two put it in opposite orders, each by more than any stated margin, and it's otherwise too close to tell if one is within that margin. Signs are counted likewise. A percentage is null where the mean size is within the margin. Agreement between methods doesn't show that they're right.", "quantities": [{"quantity": "drift_lost", "methods_and_checks": ["Plane-wave PAW DFT in the DFT code gave the probabilities with which the face reflects each Bloch state at the Fermi level of a half-infinite crystal into each other one. Boltzmann's equation then gave what that costs a current along the face, with the crystal's own band velocities and one mean free path for all states. Nothing is fitted. Structures were relaxed in r²SCAN (with rVV10 under a sheet), in cells about 1 nm wide, but for steps and ordered layers. A learned potential first relaxed any defects and roughness, and annealed or melted any cover that was laid at random, which may have ordered. All methods share those structures. Faces and their endings were chosen by their geometry, and not by their energies. drift_lost is 0 for a face that keeps every electron's velocity along it, and 1 for a diffuse one, and it passes 1 where electrons are turned back. One minus it is the specularity that gives a thick film the same resistivity under Fuchs' boundary condition on this crystal's own Fermi surface. That isn't the one that the free-electron formula would fit, nor the share that keeps its wavevector. The added resistivity times the thickness is for one such face on a film that is much thicker than the mean free path, and doesn't depend on that path. Both are means over the current's directions in the face, unless one is named. A point defect's cross-section is the rise in drift_lost over the flat bare face's, times the area for each defect. The atoms are frozen. Left out are roughness on scales beyond the cell, any conduction by surface states or by a covering layer itself, collisions while an electron lingers at the face, and a thin film's own quantised bands. This method missed its lab check. The main method differed from 14 measured rises in resistivity of thin single-crystal films, of 6 elemental metals, by a factor of 1.8 on average (all too low), with a guessed roughness or cover and the other face diffuse. In the one magnet it was over fourfold too low. It differed from 12 measured effects of covering or roughening a face by a factor of 2.0 on average, and on differences between one metal's covers did hardly better than predicting none. Nearly all of those measurements are from one laboratory. No compound has a firm check. Earlier calculations of scattering at faces missed too. For adsorbates in eight small cells, a cutoff of 570 eV, a thicker slab and a denser self-consistent mesh each moved drift_lost by at most 1.5%, four times the summed k-points by at most 3% (but one bare face's by 7%), and a deeper and finer relaxation by at most 6%. Cells 1.5 times as wide moved it by at most 3% for four rough faces and by +13% for an oxidised one, and raised four lone adsorbates' cross-sections by 0 to 23%. A smearing of 0.2 eV can itself change a face's reflections. Quantum wave packets, in tight-binding models fitted to DFT, were run on wide unrelaxed films 4 to 10 nm thick, with a lifetime of 15 fs. Their rise over the bulk's resistivity was the following multiple of this model's for the same finite film: 1.07 to 1.4 for rough Cu(111) and Cu(100), 1.4 to 1.6 for rough Rh(111), 1.6 to 2.4 for rough Mo(100), 0.8 to 0.9 for flat Cu(111), 1.2 to 1.3 for flat Rh(111), and 1.6 to 1.9 for flat Mo(100). On flat Cu(100) they gave a rise of 2 to 4%, where this model gives under 0.5%."], "members": [{"member": "flat and bare", "r²SCAN": 0.383, "PBEsol": 0.427, "LAK": 0.364}, {"member": "a quarter of a further layer, on random sites", "note": "A whole layer of the conductor is 1.29 Å thick.", "r²SCAN": 0.742, "PBEsol": 0.755, "LAK": 0.744}, {"member": "half of a further layer, on random sites", "note": "A whole layer of the conductor is 1.29 Å thick.", "r²SCAN": 0.771, "PBEsol": 0.782, "LAK": 0.775}, {"member": "three quarters of a further layer, on random sites", "note": "A whole layer of the conductor is 1.29 Å thick.", "r²SCAN": 0.745, "PBEsol": 0.758, "LAK": 0.748}, {"member": "about half of a further layer, on the sites nearest to one point", "note": "It has one in each 146 Å². A whole layer of the conductor is 1.29 Å thick.", "r²SCAN": 0.761, "PBEsol": 0.777, "LAK": 0.763}, {"member": "about one further layer's atoms, heaped two layers high about one point", "note": "It has one in each 146 Å². A whole layer of the conductor is 1.29 Å thick.", "r²SCAN": 0.784, "PBEsol": 0.798, "LAK": 0.787}, {"member": "half of a further layer, as a strip between two straight steps", "note": "A whole layer of the conductor is 1.29 Å thick. Its steps are about 13.4 Å apart.", "r²SCAN": 0.56, "PBEsol": 0.566, "LAK": 0.551}], "agreement": {"margin": 0.02, "all methods": {"on_each_member's_sign": {"agree": 7, "disagree": 0}, "on_each_pair's_order": {"agree": 16, "disagree": 0, "too_close_to_tell": 5}}, "PBEsol against r²SCAN": {"on_each_member's_sign": {"agree": 7, "disagree": 0}, "on_each_pair's_order": {"agree": 16, "disagree": 0, "too_close_to_tell": 5}, "mean_difference": 0.0167, "mean_absolute_difference_as_percent_of_the_mean_size": 2.5, "mean_absolute_difference_in_changes_between_members_as_percent_of_their_mean_size": 7.6}, "LAK against r²SCAN": {"on_each_member's_sign": {"agree": 7, "disagree": 0}, "on_each_pair's_order": {"agree": 16, "disagree": 0, "too_close_to_tell": 5}, "mean_difference": -0.002, "mean_absolute_difference_as_percent_of_the_mean_size": 0.9, "mean_absolute_difference_in_changes_between_members_as_percent_of_their_mean_size": 5.7}}}]}